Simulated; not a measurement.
{"formula": "NiIr2Ge4", "space_group": "C2/m", "property": "Mössbauer parameters", "of": {"nucleus": "193Ir"}, "method": {"name": "r²SCAN", "program": "dft", "known_error": "These runs use's own PAW data, which differ from the ground state's."}, "notes": ["Spin–orbit coupling is left out, which can move the gradients at and beside Ir. In our tests it moved some heavy elements' by next to nothing, and Bi's in Bi₂Se₃ by over half."], "structure": {"cell": {"a": 11.644, "b": 3.585, "c": 6.159, "beta": 115.61}, "sites": [["Ni", "2a", 0, 0, 0], ["Ir", "4i", 0.2546, 0, 0.3067], ["Ge", "4i", 0.1553, 0, 0.8462], ["Ge", "4i", 0.409, 0, 0.7209]], "relaxed_in": "r²SCAN", "starting_structure": "a calculated one from the Alexandria database"}, "values": {"sites": {"Ir": {"isomer_shift_mm_per_s": -0.14, "quadrupole_splitting_mm_per_s": 2.26, "Vzz_1e21_V_per_m2": 14.1, "asymmetry": 0.52, "Vzz_axis": "along b"}}}, "ground_state": {"method": "r²SCAN", "program": "dft", "energy_above_hull_meV_per_atom": 66, "magnetic_order": "none"}, "notes_on_the_results": {"notes": ["The parameters are for atoms at rest. Velocities are for the γ ray of 73 keV. The splitting has the sign of eQVzz, for the ground level's tabulated quadrupole moment Q of +751 mb (Stone, IAEA, INDC(NDS)-0833, 2021).", "By Löwdin's projections in the DFT code, Ir's d orbitals hold 8.09 electrons, and dxy + dx²−y² − (dxz + dyz)/2 − dz² is −0.06, with z along the axis of Vzz. These counts move charge from anions to cations, so they compare only between sites with like neighbours, and to about 0.03 electron. A positive imbalance makes Vzz more positive, but uneven p orbitals, which aren't counted, often outweigh it.", "The isomer shift is against Ir metal, from the density at the nucleus by a straight line that is fitted to the measured shifts of 7 sites. So few sites make the known error itself unsure, and five of them are complex ions, which we calculated in salts of our own choice."]}, "run_times": {"this_property": ["r²SCAN single point with electric field gradients (7 atoms, 3,900 k-points): 41 s on 16 vCPUs (Intel Xeon).", "r²SCAN single point with electric field gradients on a coarser k-mesh as a check (7 atoms, 1,620 k-points): 53 s on 4 vCPUs (Intel Xeon).", "r²SCAN single point (7 atoms, 784 k-points): 14 s on 16 vCPUs (AMD EPYC).", "Together these used 18 vCPU-minutes."]}}